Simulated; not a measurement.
{"formula": "Rb5PSe4Cl2", "space_group": "Amm2", "property": "band gap", "method": {"name": "HSE06, without phonons or spin–orbit coupling, but for the values that name the coupling", "program": "dft", "known_error": "In our tests on 150 semiconductors to which it gave 1 to 4 eV, HSE06 missed the measured gap by 0.3 eV on average, and was up to about 1 eV too narrow in ionic ones."}, "notes": ["Coordinates of k are in the reciprocal axes of the conventional cell."], "structure": {"cell": {"a": 9.996, "b": 10.907, "c": 7.903}, "sites": [["Rb", "2a", 0, 0, 0], ["Rb", "8f", 0.2537, 0.1905, 0.4979], ["P", "2b", 0.5, 0, 0.0292], ["Se", "4c", 0.3192, 0, 0.8659], ["Se", "4e", 0.5, 0.1626, 0.1942], ["Cl", "4d", 0, 0.242, 0.2476]], "relaxed_in": "r²SCAN+rVV10", "starting_structure": "a calculated one from the Alexandria database"}, "values": {"band_gap_eV": 2.86, "gap_type": "direct", "valence_top_at": "zone-boundary point k = (0, 1, 0)", "conduction_bottom_at": "zone-boundary point k = (0, 1, 0)", "least_direct_gap_eV": 2.86, "band_gap_with_spin_orbit_eV": 2.84}, "ground_state": {"method": "r²SCAN+rVV10", "program": "dft", "energy_above_hull_meV_per_atom": 73, "band_gap_eV": 2.17, "magnetic_order": "none"}, "notes_on_the_results": {"notes": ["The gap with spin–orbit coupling is HSE06's, less the 0.02 eV that the coupling takes from the gap in r²SCAN on this structure."]}, "run_times": {"this_property": ["HSE06 single point (12 atoms, 32 k-points): 30 s on 16 vCPUs (Intel Xeon).", "r²SCAN single point, 2 runs (12 atoms): 10 s (32 k-points) and 53 s (96 k-points) on 4 vCPUs (Intel Xeon).", "r²SCAN single point with band energies (12 atoms, 32 k-points, bands at 54 k-points): 13 s on 16 vCPUs (Intel Xeon).", "r²SCAN single point with band energies (12 atoms, 32 k-points, bands at 4 k-points): 10 s on 4 vCPUs (Intel Xeon).", "r²SCAN+SOC single point with band energies (12 atoms, 32 k-points, with a search for the band edges over many further k-points): 83 s on 16 vCPUs (Intel Xeon).", "Together these used 38 vCPU-minutes.", "Of these, the runs added for a study of the band edges with spin–orbit coupling (methods run: r²SCAN, r²SCAN+SOC) used 30 vCPU-minutes.", "A calculation may also rest on runs that weren't added for it."]}}